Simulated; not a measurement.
{"property": "capture of carriers at a defect's level", "host": "bixbyite In₂O₃", "formula": "In2O3", "space_group": "Ia-3", "defect": "Si on a site of In next to an interstitial O", "symbol": "Si_In–O_i", "level": "(0/-1)", "lies_on": "site 2 of In's 2 kinds (6 O at a mean 2.19 Å in the crystal)", "method": "Every value is calculated by DFT, and not measured, in our plane-wave PAW DFT code. Each is under its method's name: the screened hybrid HSE06; DD-r²SCAN, which is r²SCAN with a share of 1/ε∞ = 0.232 of unscreened exact exchange; the middle-range hybrid HISS; or plain r²SCAN, whose gap is too narrow. The cell has 160 sites, on r²SCAN's lattice, with one mean-value k-point and smooth cutoffs centred on 510 eV (HSE06 and HISS) and 540 eV (DD-r²SCAN and r²SCAN). Each charge's start came from a search of many sites, shapes and spins in r²SCAN and HSE06, on an earlier build. HSE06 relaxed those starts. To find two states that a downhill path joins, one charge's structure is then given the other charge and relaxed. Each method relaxed both states at those spins, and followed each along the line through the minima, with closed shells kept unpolarised. Lower electronic states were searched for at both minima's structures, and not at the other points. The points take a looser SCF tolerance than the default, which moved a test's energy by under 0.2 meV. Where the carrier leaves its orbital on the defect, the difference of the two curves is extended as a straight line. Levels have Kumagai and Oba's correction (Phys. Rev. B 89, 195205), and count from that method's own band edges. The ions beyond the cell are added, as a second vibration that a point charge displaces, to the relaxation energies, Huang–Rhys factors, light, barriers and cross-sections. Cross-sections follow Alkauskas, Yan and Van de Walle (Phys. Rev. B 90, 075202), on each method's anharmonic curves. All take HSE06's electron–phonon coupling with the bands within 26 meV of the edge, uncorrected for the cell's charge, and a point charge's Sommerfeld factor at HSE06's harmonic mean mass. That analysis is by our own code. There is no spin–orbit coupling, dispersion term, vibrational entropy or narrowing of the gap by vibrations.", "lab_check": {"result": "This kind missed most of the marks that were set before it was compared with measurements. Only its levels passed. The figures are HSE06's, mostly for Si, Ge and GaN, and no gate oxide or silicon nitride was checked.", "levels": "Passed in HSE06 and DD-r²SCAN, and missed in the other two. 55 of 57 were found, and missed by 0.13 eV on average (10% of the gap), and by up to 0.67. DD-r²SCAN's missed by 0.13, HISS's by 0.18 and r²SCAN's by 0.28. Differences within a host missed by 0.14 eV, which is 90% of their mean size, though those over 0.2 eV had the right sign in 93% of pairs. The only three in oxides (Ga₂O₃ and ZnO) were all about 0.4 eV too shallow (34 to 71% of their depth). HSE06's gaps of GaN and AlN are 8% too narrow, and the other hybrids' 5 to 16% too wide. Oxides' gaps may be further off.", "relaxation_energies": "Missed. 20 were too large by 0.17 eV on average (53% of the measured mean), as an offset and not a factor, and the other hybrids' were larger still. In GaN about 0.07 eV of that comes from how the measured ones are defined. Changes within a host were good to 28%, and those over 0.1 eV had the right sign in 96% of pairs. Ten phonon energies were 37% too low, largely as they leave out the ions beyond the cell.", "light": "Missed. All 16 energies were too low, by 0.45 eV on average (17%; DD-r²SCAN's missed by 12% and HISS's by 11%) and by up to 1.3 in ZnO, though changes over 0.2 eV within a host all had the right sign. Ten widths in GaN were within 11% on average, but their order was unreliable.", "cross_sections": "Missed badly. 30 of 44 got a value. The 16 that release under three times their relaxation energy were off by a median factor of 10, and by up to 10⁵. The other 14 were off by a median factor of about 6,000, and by up to 10¹⁰ or more, nearly all too low, as were all 7 at attractive centres.", "barriers": "Missed. The cross-sections' own had a value for only 11, which missed by 0.02 eV on average, or as much as their size. Of the 16 classical barriers on the curves, 8 were under 0.1 eV, and the rest were 0.12 to 2.3 eV. So a high barrier or a small cross-section here doesn't show that the real capture is slow."}, "known_error": "A random sample, of 69 levels of 25 defects, was repeated in HSE06 in a cell about twice as large, at one k-point. In gaps over 2 eV the levels moved by 0.3% of the gap on average, the relaxation energies by 1.5% of their mean and the barriers by 5% of theirs. In narrower gaps those were 1.3%, 7% and 27%, the last mostly in a few cases. Cross-sections typically moved under twofold, but at worst by over 10⁵ (in Ge). By the later, fuller set of those repeats, about one in nine distances between the minima, and one in seven Huang–Rhys factors, moved by 10% or more. Searching 26 crossings in all coordinates changed their barriers by about 20% of their mean, and lowered 5 by over 0.1 eV. In a small cell, VASP's HSE06 repeated 172 sums of the two relaxation energies to 0.3% of their mean in the wider gaps, and to 0.5% in the narrower. In one more it ended in another electronic state, and was 55% higher. A barrier that rests on an extended curve is rough. Searching 61 defects again, with three times the random moves, found a lower state at 7 of their 183 stable charges (4%).", "definitions": "Q is the mass-weighted distance along the straight line from the higher charge's minimum (x = 0) to the lower's (x = 1). A charge's relaxation energy is its energy at the other's structure above its own minimum. Its phonon energy is from the cell's curvature along Q about that minimum, and its Huang–Rhys factor counts the phonons in its relaxation. A barrier on the curves is the least classical energy at which the two states meet, with the carrier at its band's edge. Tunnelling or a crossing off the line can make a real activation energy far lower, and a repulsive centre's field adds to it. Marcus's is (released − λ)²/4λ, for the mean relaxation energy λ, where the two are within twofold. A capture is inverted if it releases more than the final charge's relaxation energy. Light's energies are vertical ones, between the level and that band's edge. They're given where they lie in the gap and both charges keep the carrier on the defect, and don't show that it glows. A width is at half height, for a Gaussian. It takes one vibration along the line for all those in the cell, and so is narrower than they would give wherever soft and stiff ones both take part. A cross-section is for direct capture by many phonons alone, into one final structure, and is the coefficient over √(3kT/m), with the density-of-states mass. It leaves out capture through excited or hydrogen-like states, other vibrations, Auger capture and light, so a real one can be far larger. The carrier is taken to be in its band, though many oxides trap holes by themselves. A host's atom between the sites, with an empty site beside it, has sometimes just swung aside by about 1 Å, with its bonds whole. A small v is a vacancy.", "notes_with_values_in_HSE06_unless_they_name_another_method": ["In this host HSE06 traps a hole with no defect, about 0.12 eV from its band's edge. So a defect binds one only by as much as its level is deeper than that.", "Some of these results are doubtful; see the notes after them."], "band_gap_eV": {"HSE06": 2.6, "DD-r²SCAN": 3.52, "HISS": 3.55, "r²SCAN": 1.67}, "level_above_valence_band_eV": {"HSE06": 1.38, "DD-r²SCAN": 1.94, "HISS": 1.88, "r²SCAN": 0.77}, "distance_between_the_minima_u½Å": {"HSE06": 3.92, "DD-r²SCAN": 3.45, "HISS": 3.52, "r²SCAN": 3.98}, "longest_move_of_an_atom_Å": {"HSE06": 0.46, "DD-r²SCAN": 0.34, "HISS": 0.31, "r²SCAN": 0.5}, "part_of_each_relaxation_energy_from_ions_beyond_the_cell_eV": 0.22, "states": [{"charge": 0, "net_spin_μB": 1, "structure_in_HSE06": "One O lies between the sites, with 1 Si at 1.64 Å, 2 In at 2.16 to 2.54 Å and 5 O at 2.36 to 2.75 Å. One Si lies 0.80 Å from a 6-fold site of In, with 4 O at 1.61 to 1.67 Å. One O lies between the sites, with 1 Si at 1.61 Å, 3 In at 2.16 to 2.75 Å and 6 O at 2.46 to 2.69 Å. A 4-fold site of O is empty, 1.04 Å from the O, 2.14 Å from the Si and 2.24 Å from the O. Of the host's other atoms, these have drawn apart: In–O from 2.21 to 3.04 Å.", "relaxation_energy_eV": {"HSE06": 1.06, "DD-r²SCAN": 1.2, "HISS": 1.3, "r²SCAN": 0.61}, "phonon_energy_meV": {"HSE06": 23, "DD-r²SCAN": 26, "HISS": 27, "r²SCAN": 21}, "Huang_Rhys_factor": {"HSE06": 39.0, "DD-r²SCAN": 41.0, "HISS": 44.0, "r²SCAN": 22.0}}, {"charge": -1, "net_spin_μB": 0, "structure_in_HSE06": "One Si lies 0.87 Å from a 6-fold site of In, with 4 O at 1.62 to 1.66 Å. One O lies between the sites, with 1 Si at 1.62 Å, 3 In at 2.15 to 2.37 Å and 6 O at 2.44 to 2.61 Å. Those two atoms are 1.62 Å apart. Of the host's other atoms, these have drawn apart: In–O from 2.21 to 3.02 Å.", "relaxation_energy_eV": {"HSE06": 1.42, "DD-r²SCAN": 1.36, "HISS": 1.42, "r²SCAN": 1.26}, "phonon_energy_meV": {"HSE06": 27, "DD-r²SCAN": 30, "HISS": 30, "r²SCAN": 26}, "Huang_Rhys_factor": {"HSE06": 47.0, "DD-r²SCAN": 41.0, "HISS": 43.0, "r²SCAN": 43.0}}], "electron_capture": {"reaction": "Si_In–O_i(0) + e⁻ → Si_In–O_i(-1)", "centre": "neutral", "energy_released_eV": {"HSE06": 1.22, "DD-r²SCAN": 1.58, "HISS": 1.67, "r²SCAN": 0.9}, "barrier_on_the_curves_eV": {"HSE06": 0.01, "DD-r²SCAN": 0.01, "HISS": 0.01, "r²SCAN": 0.02}, "Marcus's_barrier_eV": {"HSE06": 0.0, "DD-r²SCAN": 0.02, "HISS": 0.02}, "emitted_light_eV": {"DD-r²SCAN": 0.22, "HISS": 0.25}, "absorbed_light_that_frees_the_carrier_eV": {"HSE06": 2.28, "DD-r²SCAN": 2.78, "HISS": 2.97, "r²SCAN": 1.52}, "direct_multiphonon_cross_section_at_300_K_cm²": {"HSE06": 7.2e-16, "DD-r²SCAN": 6.9e-16, "HISS": 6.7e-16, "r²SCAN": 4e-16}, "its_range_among_the_hybrids_in_decades": 0.0, "in_HSE06": {"coupling_eV_per_u½Å": 0.0078, "coupling_taken_at": "Si_In–O_i(-1)", "Sommerfeld_factor_at_300_K": 1.0, "coefficient_at_300_K_cm³_per_s": 1.8e-08, "cross_section_cm²": {"150 K": 1.2e-15, "450 K": 5.2e-16}, "its_activation_energy_near_300_K_eV": -0.02}}, "hole_capture": {"reaction": "Si_In–O_i(-1) + h⁺ → Si_In–O_i(0)", "centre": "attractive", "energy_released_eV": {"HSE06": 1.38, "DD-r²SCAN": 1.94, "HISS": 1.88, "r²SCAN": 0.77}, "barrier_rests_on_an_extended_curve_in": "HSE06, DD-r²SCAN, HISS and r²SCAN", "barrier_on_the_curves_eV": {"HSE06": 0.05, "HISS": 0.08, "r²SCAN": 0.01}, "Marcus's_barrier_eV": {"HSE06": 0.0, "DD-r²SCAN": 0.09, "HISS": 0.05}, "emitted_light_eV": {"HSE06": 0.33, "DD-r²SCAN": 0.74, "HISS": 0.57, "r²SCAN": 0.15}, "its_width_at_0_K_eV": {"DD-r²SCAN": 0.45}, "absorbed_light_that_frees_the_carrier_eV": {"DD-r²SCAN": 3.3, "HISS": 3.3}, "doubts_on_the_cross_section": "With the coupling at Si_In–O_i(-1) instead, HSE06 gives 1.4e-14 cm². A value over 8.5e-15 cm² passes what s-wave scattering allows at 300 K, so it only shows that the capture is very fast.", "direct_multiphonon_cross_section_at_300_K_cm²": {"HSE06": 1.8e-13, "DD-r²SCAN": 7.6e-15, "HISS": 4.8e-14, "r²SCAN": 6e-13}, "its_range_among_the_hybrids_in_decades": 1.4, "in_HSE06": {"coupling_eV_per_u½Å": 0.012, "coupling_taken_at": "Si_In–O_i(0)", "Sommerfeld_factor_at_300_K": 33.0, "coefficient_at_300_K_cm³_per_s": 9.3e-07, "cross_section_cm²": {"150 K": 2.6e-13, "450 K": 1.5e-13}, "its_activation_energy_near_300_K_eV": -0.01}}, "agreement_between_methods": {"the_level_lies": {"in the gap's upper half": "HSE06, DD-r²SCAN and HISS", "in the gap's lower half": "r²SCAN"}, "the_lower_barrier_on_the_curves_is": {"neither, within 0.05 eV or both too high": "HSE06 and r²SCAN", "the electron's": "DD-r²SCAN and HISS"}, "the_electron's_capture_is": {"not inverted": "HSE06 and r²SCAN", "inverted": "DD-r²SCAN and HISS"}, "the_hole's_capture_is": {"inverted": "HSE06, DD-r²SCAN, HISS and r²SCAN"}, "range_of_λ_among_the_hybrids_as_percent_of_its_mean": 10}, "atoms_in_HSE06": {"orbital_that_takes_the_carrier": "By Löwdin's projections at x = 0.5 and one k-point, which can make like atoms differ, it has 69% on O5 (mostly p), 11% on O1 (mostly p) and 9% on O11 (mostly p), and 3% on the half of the atoms that is furthest from the defect.", "bonds_and_near_distances_that_change_most_Å_from_0_to_-1": ["O1–O5 2.36 → 2.76", "In5–O2 2.755 → 2.375", "In4–O1 2.536 → 2.314", "In2–O5 2.234 → 2.094", "O5–In6 2.221 → 2.095", "In8–O11 2.234 → 2.143", "O5–In7 2.161 → 2.073"], "columns": "atom | place at x = 0, in Å from the defect's middle | move to x = 1, in Å | moments at x = 0 and 1, in μB | Bader charges likewise", "nearest_atoms": ["O1 | 0.94 0.47 0.04 | -0.11 -0.43 0.14 | 0.15 0.00 | -1.45 -1.54", "Si1 | -0.55 0.61 -0.63 | -0.01 -0.07 0.06 | 0.00 0.00 | 3.29 3.28", "O2 | -1.25 -0.71 -0.03 | -0.28 0.13 0.13 | 0.01 0.00 | -1.52 -1.51", "O3 | -1.02 0.52 -2.19 | 0.04 -0.10 0.04 | 0.00 0.00 | -1.54 -1.54", "O4 | -1.32 1.90 0.09 | 0.09 0.02 -0.05 | 0.00 0.00 | -1.52 -1.53", "In1 | -0.48 -1.99 1.52 | 0.04 0.06 -0.03 | 0.00 0.00 | 1.98 1.99", "In2 | 2.35 1.03 1.57 | -0.05 0.06 -0.09 | 0.00 0.00 | 2.00 1.98", "In3 | -2.84 -1.68 -1.13 | -0.05 -0.02 0.00 | 0.00 0.00 | 1.99 1.99", "In4 | 2.32 -1.51 -0.71 | -0.03 0.01 0.01 | 0.00 0.00 | 1.96 1.98", "O5 | 1.50 2.73 0.40 | -0.01 -0.02 0.03 | 0.74 0.00 | -0.84 -1.31", "O6 | -2.00 -3.04 0.26 | 0.03 0.02 -0.01 | 0.00 0.00 | -1.30 -1.31", "O7 | 0.89 -2.93 0.15 | -0.01 -0.04 0.00 | 0.00 0.00 | -1.30 -1.31", "O8 | -3.89 -0.50 0.32 | -0.13 -0.04 -0.02 | 0.00 0.00 | -1.31 -1.31", "O9 | -1.34 -0.40 2.64 | 0.03 -0.02 0.05 | 0.00 0.00 | -1.31 -1.31", "In5 | -2.80 0.87 1.61 | 0.03 -0.06 -0.04 | 0.00 0.00 | 1.99 1.99", "O10 | 1.05 2.46 -2.68 | 0.01 0.00 -0.01 | 0.00 0.00 | -1.28 -1.29", "In6 | -0.28 3.19 1.65 | 0.09 0.00 -0.06 | 0.01 0.00 | 1.98 1.98", "In7 | 2.31 3.54 -1.43 | -0.04 -0.03 0.12 | 0.00 0.00 | 1.98 1.97", "O11 | 3.21 4.61 0.22 | 0.08 0.08 0.00 | 0.07 0.00 | -1.28 -1.30", "In8 | 4.47 6.03 -0.96 | 0.00 0.00 0.00 | 0.00 0.00 | 1.97 1.97"]}, "curves_in_HSE06": {"columns": "x | Q in u½Å | the cell's energy in eV above its own minimum, of Si_In–O_i(0) | of Si_In–O_i(-1). Brackets mark a point that the curve leaves out, as one charge's electrons are changing their state there or before it, and a dash one that wasn't obtained.", "points": ["-1.38 | -5.41 | 2.623 | –", "-1.06 | -4.15 | 1.432 | (4.171)", "-0.73 | -2.87 | 0.631 | (3.264)", "-0.39 | -1.51 | 0.162 | 2.233", "0.00 | 0.00 | 0.000 | 1.196", "0.25 | 0.98 | 0.059 | 0.685", "0.50 | 1.96 | 0.229 | 0.312", "0.75 | 2.94 | 0.498 | 0.081", "1.00 | 3.92 | 0.836 | 0.000", "1.33 | 5.22 | (1.135) | 0.162", "1.63 | 6.38 | – | 0.634", "1.91 | 7.46 | – | 1.444", "2.17 | 8.48 | – | 2.656"]}, "host_crystal": {"primitive_cell_Å": ["5.0785 5.0785 5.0785", "5.0785 -5.0785 -5.0785", "-5.0785 5.0785 -5.0785"], "supercell_matrix": [[-1, 1, 0], [-1, -1, -2], [-1, -2, -1]], "nearest_image_Å": 14.4, "means_over_directions_in_r²SCAN": {"optical_permittivity": 4.31, "static_permittivity": 10.5, "mean_longitudinal_optical_phonon_meV": 70}, "masses_of_one_band_and_valley_in_HSE06": {"electron": {"density_of_states": 0.22, "harmonic_mean": 0.22}, "hole": {"density_of_states": 5.0, "harmonic_mean": 4.4}}}, "notes_on_the_results": {"notes_with_values_in_HSE06_unless_they_name_another_method": ["This Si_In–O_i(0) lies 0.46 eV above the lowest that was found at that charge, and so is metastable. The level between the two charges' lowest states is at 1.84 eV from the valence band's edge.", "Si_In–O_i(0) is never the lowest charge (a negative U), by at least 0.38 eV: +1 and -1 are equal at 2.23 eV from the valence band's edge.", "In r²SCAN the carrier changes its orbital on the defect between the minima. The curves keep to one orbital, so barriers beyond that change are less sure."]}, "run_times": ["HSE06 relaxation and search for lower electronic states in our DFT code, 4 runs (161 atoms): 23 to 50 s each on one H100.", "HSE06 in our DFT code: both charges' relaxations, the points of both curves, and the searches for lower electronic states (161 atoms): 196 s on one H100.", "HSE06 relaxation of the perfect supercell, and band edges in the primitive cell, in our DFT code (160 atoms): 18 s on one H200.", "HSE06 electron–phonon couplings with the band edges in our DFT code (161 atoms): 219 s on one H100.", "DD-r²SCAN in our DFT code: both charges' relaxations, the points of both curves, and the searches for lower electronic states (161 atoms): 311 s on one H100.", "DD-r²SCAN relaxation of the perfect supercell, and band edges in the primitive cell, in our DFT code (160 atoms): 17 s on one H100.", "HISS in our DFT code: both charges' relaxations, the points of both curves, and the searches for lower electronic states (161 atoms): 304 s on one H100.", "HISS relaxation of the perfect supercell, and band edges in the primitive cell, in our DFT code (160 atoms): 38 s on one H200.", "r²SCAN in our DFT code: both charges' relaxations, the points of both curves, and the searches for lower electronic states (161 atoms): 1,202 s on 32 vCPUs (AMD EPYC 9755).", "r²SCAN relaxation of the perfect supercell, and band edges in the primitive cell, in our DFT code (160 atoms): 28 s on 32 vCPUs (AMD EPYC)."]}